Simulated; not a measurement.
{"formula": "Tl3CeF7", "space_group": "Cm", "property": "band gap", "method": {"name": "HSE06, without phonons or spin–orbit coupling, but for the values that name the coupling", "program": "dft", "known_error": "In our three tests on gaps that end in an empty f level, HSE06 without spin–orbit coupling lay 0 to 1.1 eV above the measured optical gap."}, "notes": ["The change that spin–orbit coupling makes to the gap is from HSE06 made self-consistent with it.", "In our tests on five halides of Tl or Pb, HSE06's gap with the coupling was 0.4 to 1.0 eV narrower than the measured one.", "Coordinates of k are in the reciprocal axes of the conventional cell."], "structure": {"cell": {"a": 8.469, "b": 8.418, "c": 7.039, "beta": 118.34}, "sites": [["Tl", "2a", 0, 0, 0], ["Tl", "4b", 0.0114, 0.2478, 0.4747], ["Ce", "2a", 0.4594, 0, 0.9393], ["F", "2a", 0.1537, 0, 0.7662], ["F", "2a", 0.3745, 0, 0.1943], ["F", "2a", 0.6051, 0, 0.7441], ["F", "4b", 0.1483, 0.326, 0.1605], ["F", "4b", 0.3731, 0.2278, 0.7479]], "relaxed_in": "r²SCAN", "starting_structure": "a calculated one from the Alexandria database"}, "values": {"band_gap_eV": 2.92, "gap_type": "indirect, but nearly direct", "valence_top_at": "zone-boundary point k = (0.5, 0.5, 0)", "conduction_bottom_at": "Γ", "least_direct_gap_eV": 2.94, "least_direct_gap_at": "zone-boundary point k = (0.5, 0.5, 0)", "band_gap_with_spin_orbit_eV": 2.79, "least_direct_gap_with_spin_orbit_eV": 2.8}, "ground_state": {"method": "r²SCAN", "program": "dft", "energy_above_hull_meV_per_atom": 0, "band_gap_eV": 1.83, "band_gap_with_spin_orbit_eV": 1.71, "magnetic_order": "none"}, "run_times": {"this_property": ["HSE06 single point with band energies, 2 runs (11 atoms): 32 s (18 k-points, bands at 2 k-points) and 2.8 min (45 k-points, bands at 5 k-points) on 16 vCPUs (Intel Xeon).", "HSE06+SOC single point with band energies (11 atoms, 18 k-points, bands at 2 k-points): 4.1 min on 16 vCPUs (Intel Xeon).", "Together these used 2.0 vCPU-hours."]}}